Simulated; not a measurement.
{"material": "P6/mmm YCu₅(11-21) on P2₁/c Pt₅Se₄(001)", "family": "joints between two conductors", "design": {"substrate": "Pt5Se4", "film": "YCu5", "fit": 1}, "method": "One abrupt interface between two stoichiometric slabs in vacuum, at 0 K, with the film strained to the substrate. Each crystal was relaxed beforehand in r²SCAN+rVV10 in VASP. The learned potential PET-MAD ranked its faces and endings, and with D3 chose the arrangement, and but for a ferromagnet set the film's thinning and inner displacements and each slab's far face, which DFT holds as they are. r²SCAN+rVV10 in our DFT code (PAW, 480 eV, dipole correction) relaxed up to 6 Å on each side of the interface, and the same atoms of each slab alone, for up to three pairs of endings. The values are those of the pair with the highest work of separation less what its two cuts cost in the potential.", "check_against_measurements": {"summary": "The works were compared with published values for 30 pairs. The 6 pairs of solid elements, whose values rest on estimated surface energies, were 0.27 J/m² off (root mean square), but the 24 of a metal on a carbide, nitride or boride, mostly measured as liquid drops and then raised by 28% (the median by which the solid metals' calculated surface energies exceed their liquids' measured surface tensions), were 1.3 J/m² too high on average, and their differences hardly beat predicting none (1.15 against 1.26 J/m²). The work functions of 41 faces, nearly all of elements, were 0.31 eV off, and 0.11 eV too low on average. Works between other compounds, and the distance, are unchecked. About a fifth of the library was added after this comparison: most of its magnets, ordered alloys and semimetals, every crystal of over 24 atoms, and those with Pr, Nd or a noble gas.", "properties": {"work of separation": {"bar": "missed, with an error in a change of 1.18 J/m², against a bar of 0.45 and 1.44 for predicting no change", "least_change_taken_as_resolved": "1.45 J/m²"}, "contact potential": {"bar": "missed, with an error in a change of 0.41 eV, against a bar of 0.30 and 0.82 for predicting no change", "least_change_taken_as_resolved": "0.45 eV"}}}, "known_limit": "Where a line on other endings gives only their values, their warnings weren't printed. Such an ending may have a field, charge in its bands, next to no gap or rearranged atoms, as about half of those in a test of junctions did.", "warnings": ["Nothing tests whether the two crystals would react, or whether this interface could be grown. Other faces, endings or oxygen contents can give very different values."], "substrate": {"formula": "Pt5Se4", "space_group": "P2_1/c", "lattice_lengths_A": [6.603, 4.636, 11.174], "face": "(001)", "cells_in_the_ending": 1, "outer_planes_before_relaxing": "Pt, Se₂ at 0.3 Å, Pt₃ at 1.9 Å", "bare_work_function_eV": 5.35}, "film": {"formula": "YCu5", "space_group": "P6/mmm", "lattice_lengths_A": [4.995, 4.995, 4.01], "face": "(11-21)", "cells_in_the_ending": 1, "outer_planes_before_relaxing": "YCu₄, Cu at 1.1 Å, YCu₄ at 2.1 Å", "bare_work_function_eV": 3.94}, "fit": "3 cells of YCu₅(11-21) on 4 of Pt₅Se₄(001), with [11-2-6] along [010], in 122.4 Å² and 216 atoms; the film is strained by +1.8% and −1.9% in the plane and +0.3% along its normal", "values": {"work_of_separation_J_per_m2": 2.27, "shortest_distance_across_A": 2.38, "contact_potential_eV": -1.41}, "standard_errors": {}, "definitions": {"work_of_separation_J_per_m2": "The energy to part the interface into two relaxed slabs, with the film still strained.", "shortest_distance_across_A": "The shortest distance between an atom of the substrate and one of the film.", "contact_potential_eV": "The film's work function less the substrate's, on the bare faces that join."}, "search": ["the learned potential PET-MAD, with D3's dispersion, relaxed 32 placings of 2 pairs of endings, and has a work of separation of 2.55 J/m² for this one", "Pt₅Se₄ ends, before relaxing and in one cell of its face, in Pt, Se₂ at 0.3 Å, Pt₃ at 1.9 Å", "YCu₅ ends, before relaxing and in one cell of its face, in YCu₄, Cu at 1.1 Å, YCu₄ at 2.1 Å"], "other_endings": ["in the same DFT with YCu₅ ending in Cu, YCu₄ at 1.1 Å, Cu at 2.1 Å, which ranks 0.19 J/m² behind: contact potential −1.31 eV and work of separation 2.08 J/m²"], "bonding": "shortest distance across 2.38 Å (Cu–Se, the film's atom first); contacts within 1.17 times their covalent radii and 0.7 Å of both atoms' shortest: Cu–Se 9.0 per nm² at 2.38–2.81 Å, Cu–Pt 9.0 per nm² at 2.40–2.98 Å, Y–Se 4.9 per nm² at 2.73–3.05 Å, Y–Pt 3.3 per nm² at 2.77–3.35 Å", "structure": {"cell_A": [[-9.273, 0.0, 0.0], [-4.636, -13.205, 0.0], [0.0, 0.0, 40.96]], "symbols": "Pt Se Se Pt Pt Pt Se Se Pt Pt Se Se Pt Pt Pt Se Se Pt Pt Se Se Pt Pt Pt Se Se Pt Pt Se Se Pt Pt Pt Se Se Pt Pt Se Se Pt Pt Pt Se Se Pt Pt Se Se Pt Pt Pt Se Se Pt Pt Se Se Pt Pt Pt Se Se Pt Pt Se Se Pt Pt Pt Se Se Pt Pt Se Se Pt Pt Pt Se Se Pt Pt Se Se Pt Pt Pt Se Se Pt Pt Se Se Pt Pt Pt Se Se Pt Pt Se Se Pt Pt Pt Se Se Pt Cu Y Cu Cu Cu Cu Cu Y Cu Cu Cu Cu Cu Y Cu Cu Cu Cu Cu Y Cu Cu Cu Cu Cu Y Cu Cu Cu Cu Cu Y Cu Cu Cu Cu Cu Y Cu Cu Cu Cu Cu Y Cu Cu Cu Cu Cu Y Cu Cu Cu Cu Cu Y Cu Cu Cu Cu Cu Y Cu Cu Cu Cu Cu Y Cu Cu Cu Cu Cu Y Cu Cu Cu Cu Cu Y Cu Cu Cu Cu Cu Y Cu Cu Cu Cu Cu Y Cu Cu Cu Cu Cu Y Cu Cu Cu Cu Cu Y Cu Cu Cu Cu", "substrate_atoms": 108, "positions_from_the_learned_potential_A": [[-8.51, -2.23, 6.65], [-7.11, -0.27, 6.65], [-5.28, -4.21, 6.75], [-5.47, -1.11, 8.33], [-6.91, -3.35, 8.37], [-8.5, -5.51, 8.3], [-8.66, -2.42, 9.89], [-6.81, -6.38, 9.89], [-5.39, -4.43, 10.21], [-7.71, -1.12, 11.9], [-9.1, -5.73, 12.21], [-6.33, -3.1, 12.27], [-6.18, -0.02, 13.77], [-9.27, -2.21, 13.79], [-7.73, -4.39, 13.81], [-7.58, -1.31, 15.31], [-4.81, -5.28, 15.38], [-6.2, -3.3, 15.69], [-13.17, -13.19, 17.27], [-7.09, -4.67, 17.68], [-5.12, -2.09, 17.72], [-5.42, -5.49, 19.26], [-6.88, -1.11, 19.05], [-8.4, -3.29, 19.19], [-8.56, -0.11, 20.49], [-6.84, -4.05, 21.05], [-5.36, -2.07, 21.07], [-3.87, -2.23, 6.65], [-2.48, -0.27, 6.65], [-9.91, -4.21, 6.75], [-0.83, -1.11, 8.33], [-2.27, -3.35, 8.37], [-3.86, -5.51, 8.3], [-4.02, -2.42, 9.89], [-11.44, -6.38, 9.89], [-10.03, -4.43, 10.21], [-3.07, -1.12, 11.9], [-4.46, -5.73, 12.21], [-1.69, -3.1, 12.27], [-1.54, -0.02, 13.77], [-4.64, -2.21, 13.79], [-3.1, -4.39, 13.81], [-2.94, -1.31, 15.31], [-9.45, -5.28, 15.38], [-1.56, -3.3, 15.69], [-3.87, -0.0, 17.34], [-2.46, -4.66, 17.69], [-9.86, -2.02, 17.69], [-10.02, -5.52, 19.22], [-2.28, -1.07, 19.19], [-3.71, -3.32, 19.34], [-3.93, -0.13, 20.77], [-1.88, -4.08, 20.98], [-9.83, -2.05, 21.01], [-8.51, -8.84, 6.65], [-7.11, -6.87, 6.65], [-5.28, -10.82, 6.75], [-5.47, -7.71, 8.33], [-6.91, -9.96, 8.37], [-8.5, -12.11, 8.3], [-8.66, -9.02, 9.89], [-6.81, -12.98, 9.89], [-5.39, -11.03, 10.21], [-7.71, -7.72, 11.9], [-9.1, -12.33, 12.21], [-6.33, -9.7, 12.27], [-6.18, -6.62, 13.77], [-9.27, -8.81, 13.79], [-7.73, -10.99, 13.81], [-7.58, -7.92, 15.31], [-4.81, -11.89, 15.38], [-6.2, -9.9, 15.69], [-8.49, -6.65, 17.37], [-7.22, -11.16, 17.68], [-5.27, -8.58, 17.8], [-5.44, -12.05, 19.11], [-6.95, -7.7, 19.34], [-8.53, -9.84, 19.37], [-8.71, -6.82, 20.86], [-6.75, -10.71, 20.95], [-5.33, -8.73, 21.41], [-3.87, -8.84, 6.65], [-2.48, -6.87, 6.65], [-9.91, -10.82, 6.75], [-10.1, -7.71, 8.33], [-11.54, -9.96, 8.37], [-13.14, -12.11, 8.3], [-4.02, -9.02, 9.89], [-11.44, -12.98, 9.89], [-10.03, -11.03, 10.21], [-3.07, -7.72, 11.9], [-4.46, -12.33, 12.21], [-10.97, -9.7, 12.27], [-10.81, -6.62, 13.77], [-4.64, -8.81, 13.79], [-12.37, -10.99, 13.81], [-2.94, -7.92, 15.31], [-9.45, -11.89, 15.38], [-10.84, -9.9, 15.69], [-3.91, -6.6, 17.34], [-11.78, -11.2, 17.68], [-9.88, -8.62, 17.75], [-10.05, -12.11, 19.2], [-11.6, -7.68, 19.18], [-3.85, -9.85, 19.34], [-3.95, -6.76, 20.75], [-11.44, -10.85, 20.94], [-10.19, -8.78, 21.26], [-8.19, -13.16, 34.31], [-5.37, -13.16, 33.48], [-5.34, -1.37, 33.54], [-9.98, -11.75, 33.54], [-3.03, -2.13, 33.48], [-7.66, -10.99, 33.48], [-11.68, -13.16, 32.49], [-8.66, -13.16, 31.46], [-8.7, -10.21, 31.41], [-4.06, -2.91, 31.4], [-6.36, -10.94, 31.43], [-1.73, -2.17, 31.43], [-5.76, -13.16, 30.39], [-12.04, -13.16, 29.34], [-2.78, -1.44, 29.33], [-7.42, -11.68, 29.33], [-9.73, -10.96, 29.32], [-5.1, -2.16, 29.32], [-9.1, -13.17, 28.29], [-6.14, -13.16, 27.24], [-6.15, -1.42, 27.24], [-10.77, -11.66, 27.22], [-3.84, -2.16, 27.26], [-8.44, -10.97, 27.23], [-12.45, -13.16, 26.21], [-9.45, -13.11, 25.14], [-9.46, -10.2, 25.15], [-4.82, -2.98, 25.14], [-7.19, -11.0, 25.07], [-2.62, -2.1, 25.19], [-6.5, -13.19, 24.12], [-7.99, -8.84, 22.96], [-3.62, -1.39, 22.99], [-8.07, -11.89, 22.81], [-1.35, -2.29, 23.26], [-5.97, -1.92, 23.37], [-8.19, -4.36, 34.31], [-5.37, -4.36, 33.48], [-9.98, -5.77, 33.54], [-9.98, -2.95, 33.54], [-7.66, -6.53, 33.48], [-7.66, -2.19, 33.48], [-2.41, -4.36, 32.49], [-8.66, -4.36, 31.46], [-8.7, -1.41, 31.41], [-8.7, -7.31, 31.4], [-6.36, -2.14, 31.43], [-6.36, -6.58, 31.43], [-5.76, -4.36, 30.39], [-2.76, -4.36, 29.34], [-7.42, -5.84, 29.33], [-7.42, -2.88, 29.33], [-9.73, -2.16, 29.32], [-9.73, -6.56, 29.32], [-9.1, -4.36, 28.29], [-6.15, -4.38, 27.2], [-10.76, -5.84, 27.21], [-1.51, -2.88, 27.23], [-8.44, -6.55, 27.22], [-8.47, -2.16, 27.28], [-3.17, -4.37, 26.2], [-9.56, -4.37, 25.08], [-9.51, -1.44, 25.19], [-9.43, -7.27, 25.09], [-7.26, -2.21, 25.24], [-7.14, -6.57, 25.1], [-6.62, -4.35, 24.23], [-12.68, -13.1, 23.15], [-8.07, -5.72, 22.92], [-8.22, -2.94, 22.94], [-5.84, -6.84, 23.1], [-10.41, -6.57, 22.96], [-3.55, -8.76, 34.31], [-10.01, -8.76, 33.48], [-5.34, -10.17, 33.54], [-5.34, -7.35, 33.54], [-12.3, -10.93, 33.48], [-3.03, -6.59, 33.48], [-7.04, -8.76, 32.49], [-4.02, -8.76, 31.46], [-4.06, -5.81, 31.41], [-13.33, -11.71, 31.4], [-11.0, -6.54, 31.43], [-11.0, -10.98, 31.43], [-10.4, -8.76, 30.39], [-7.4, -8.76, 29.34], [-12.05, -10.25, 29.33], [-2.78, -7.28, 29.33], [-5.09, -6.56, 29.32], [-5.1, -10.96, 29.32], [-4.46, -8.76, 28.29], [-10.77, -8.73, 27.2], [-6.13, -10.25, 27.2], [-6.13, -7.3, 27.23], [-13.08, -10.94, 27.23], [-3.81, -6.57, 27.18], [-7.78, -8.76, 26.16], [-4.81, -8.75, 25.12], [-4.78, -5.76, 25.02], [-4.85, -11.69, 25.16], [-2.49, -6.54, 25.05], [-11.8, -10.92, 25.09], [-11.05, -8.73, 24.03], [-4.16, -4.36, 22.44], [-12.77, -10.03, 22.9], [-3.47, -7.39, 22.98], [-10.35, -10.92, 23.08], [-5.72, -10.89, 23.11]], "relaxed_positions_A": [[-8.51, -2.23, 6.65], [-7.11, -0.27, 6.65], [-5.28, -4.21, 6.75], [-5.47, -1.11, 8.33], [-6.91, -3.35, 8.37], [-8.5, -5.51, 8.3], [-8.66, -2.42, 9.89], [-6.81, -6.38, 9.89], [-5.39, -4.43, 10.21], [-7.71, -1.12, 11.9], [-9.1, -5.73, 12.21], [-6.33, -3.1, 12.27], [-6.18, -0.02, 13.77], [-9.27, -2.21, 13.79], [-7.73, -4.39, 13.81], [-7.58, -1.31, 15.31], [-4.81, -5.28, 15.38], [-6.2, -3.3, 15.69], [-13.17, -13.18, 17.3], [-7.09, -4.66, 17.7], [-5.15, -2.06, 17.71], [-5.42, -5.5, 19.29], [-6.89, -1.12, 19.08], [-8.43, -3.28, 19.2], [-8.58, -0.13, 20.51], [-6.86, -4.04, 21.05], [-5.34, -2.08, 21.06], [-3.87, -2.23, 6.65], [-2.48, -0.27, 6.65], [-9.91, -4.21, 6.75], [-0.83, -1.11, 8.33], [-2.27, -3.35, 8.37], [-3.86, -5.51, 8.3], [-4.02, -2.42, 9.89], [-11.44, -6.38, 9.89], [-10.03, -4.43, 10.21], [-3.07, -1.12, 11.9], [-4.46, -5.73, 12.21], [-1.69, -3.1, 12.27], [-1.54, -0.02, 13.77], [-4.64, -2.21, 13.79], [-3.1, -4.39, 13.81], [-2.94, -1.31, 15.31], [-9.45, -5.28, 15.38], [-1.56, -3.3, 15.69], [-3.88, 0.01, 17.35], [-2.46, -4.64, 17.7], [-9.87, -2.0, 17.68], [-10.02, -5.52, 19.23], [-2.28, -1.08, 19.19], [-3.74, -3.31, 19.34], [-3.92, -0.14, 20.75], [-1.92, -4.09, 20.98], [-9.88, -2.07, 21.01], [-8.51, -8.84, 6.65], [-7.11, -6.87, 6.65], [-5.28, -10.82, 6.75], [-5.47, -7.71, 8.33], [-6.91, -9.96, 8.37], [-8.5, -12.11, 8.3], [-8.66, -9.02, 9.89], [-6.81, -12.98, 9.89], [-5.39, -11.03, 10.21], [-7.71, -7.72, 11.9], [-9.1, -12.33, 12.21], [-6.33, -9.7, 12.27], [-6.18, -6.62, 13.77], [-9.27, -8.81, 13.79], [-7.73, -10.99, 13.81], [-7.58, -7.92, 15.31], [-4.81, -11.89, 15.38], [-6.2, -9.9, 15.69], [-8.49, -6.63, 17.38], [-7.21, -11.15, 17.7], [-5.27, -8.57, 17.76], [-5.46, -12.05, 19.14], [-6.94, -7.72, 19.32], [-8.54, -9.84, 19.34], [-8.66, -6.81, 20.84], [-6.79, -10.69, 20.97], [-5.33, -8.74, 21.39], [-3.87, -8.84, 6.65], [-2.48, -6.87, 6.65], [-9.91, -10.82, 6.75], [-10.1, -7.71, 8.33], [-11.54, -9.96, 8.37], [-13.14, -12.11, 8.3], [-4.02, -9.02, 9.89], [-11.44, -12.98, 9.89], [-10.03, -11.03, 10.21], [-3.07, -7.72, 11.9], [-4.46, -12.33, 12.21], [-10.97, -9.7, 12.27], [-10.81, -6.62, 13.77], [-4.64, -8.81, 13.79], [-12.37, -10.99, 13.81], [-2.94, -7.92, 15.31], [-9.45, -11.89, 15.38], [-10.84, -9.9, 15.69], [-3.9, -6.58, 17.36], [-11.79, -11.19, 17.69], [-9.88, -8.6, 17.72], [-10.07, -12.11, 19.21], [-11.58, -7.7, 19.16], [-3.88, -9.84, 19.32], [-3.92, -6.8, 20.74], [-11.46, -10.79, 20.95], [-10.15, -8.76, 21.24], [-8.19, -13.17, 34.36], [-5.37, -13.17, 33.52], [-5.35, -1.38, 33.59], [-9.98, -11.76, 33.59], [-3.03, -2.14, 33.53], [-7.66, -11.0, 33.53], [-11.68, -13.17, 32.54], [-8.66, -13.17, 31.51], [-8.7, -10.22, 31.46], [-4.06, -2.92, 31.45], [-6.36, -10.95, 31.47], [-1.73, -2.18, 31.48], [-5.76, -13.17, 30.44], [-12.04, -13.17, 29.39], [-2.78, -1.45, 29.38], [-7.42, -11.69, 29.38], [-9.73, -10.97, 29.37], [-5.1, -2.17, 29.37], [-9.1, -13.17, 28.34], [-6.12, -13.16, 27.29], [-6.15, -1.42, 27.28], [-10.78, -11.68, 27.26], [-3.85, -2.17, 27.28], [-8.45, -10.98, 27.26], [-12.46, -13.15, 26.24], [-9.45, -13.13, 25.17], [-9.49, -10.21, 25.18], [-4.84, -2.99, 25.15], [-7.2, -11.0, 25.1], [-2.63, -2.11, 25.2], [-6.51, -13.19, 24.16], [-8.03, -8.84, 23.02], [-3.61, -1.38, 23.0], [-8.11, -11.9, 22.85], [-1.32, -2.28, 23.3], [-5.98, -1.93, 23.37], [-8.19, -4.37, 34.36], [-5.37, -4.37, 33.52], [-9.98, -5.78, 33.59], [-9.98, -2.96, 33.59], [-7.66, -6.54, 33.53], [-7.66, -2.2, 33.53], [-2.41, -4.37, 32.54], [-8.66, -4.37, 31.51], [-8.7, -1.42, 31.46], [-8.7, -7.32, 31.45], [-6.36, -2.15, 31.47], [-6.36, -6.59, 31.48], [-5.76, -4.37, 30.44], [-2.76, -4.37, 29.39], [-7.42, -5.85, 29.38], [-7.42, -2.89, 29.38], [-9.73, -2.17, 29.37], [-9.73, -6.57, 29.37], [-9.1, -4.37, 28.34], [-6.12, -4.39, 27.27], [-10.78, -5.86, 27.25], [-1.52, -2.88, 27.26], [-8.44, -6.56, 27.26], [-8.47, -2.16, 27.31], [-3.17, -4.37, 26.22], [-9.53, -4.38, 25.16], [-9.52, -1.43, 25.23], [-9.46, -7.28, 25.15], [-7.25, -2.21, 25.25], [-7.16, -6.58, 25.13], [-6.63, -4.37, 24.26], [-12.68, -13.12, 23.18], [-8.09, -5.72, 22.93], [-8.24, -2.98, 22.94], [-5.88, -6.86, 23.12], [-10.41, -6.6, 22.99], [-3.55, -8.77, 34.36], [-10.01, -8.77, 33.52], [-5.35, -10.18, 33.59], [-5.34, -7.36, 33.59], [-12.3, -10.94, 33.53], [-3.03, -6.6, 33.53], [-7.05, -8.77, 32.54], [-4.02, -8.77, 31.51], [-4.06, -5.82, 31.46], [-13.33, -11.72, 31.45], [-11.0, -6.55, 31.47], [-11.0, -10.99, 31.48], [-10.4, -8.77, 30.44], [-7.4, -8.77, 29.39], [-12.05, -10.25, 29.38], [-2.78, -7.29, 29.38], [-5.09, -6.57, 29.37], [-5.1, -10.97, 29.37], [-4.46, -8.77, 28.34], [-10.74, -8.75, 27.27], [-6.14, -10.25, 27.24], [-6.14, -7.31, 27.25], [-13.08, -10.94, 27.26], [-3.82, -6.58, 27.22], [-7.79, -8.78, 26.17], [-4.79, -8.76, 25.16], [-4.8, -5.78, 25.04], [-4.86, -11.69, 25.18], [-2.51, -6.52, 25.06], [-11.82, -10.93, 25.11], [-11.07, -8.72, 24.08], [-4.19, -4.38, 22.48], [-12.79, -10.01, 22.92], [-3.52, -7.38, 23.01], [-10.38, -10.92, 23.1], [-5.75, -10.9, 23.13]], "largest_force_eV_per_A": 0.019}, "run_times": ["structure search with the learned potential PET-MAD and D3 (216 atoms): 518 s on 16 vCPUs (AMD EPYC).", "r²SCAN+rVV10 relaxation of a slab in our DFT code, 5 runs (108 to 216 atoms): 151 to 1,153 s each on 16 vCPUs (AMD EPYC).", "r²SCAN+rVV10 single point of a slab in our DFT code, 2 runs (216 atoms): 451 to 826 s each on 60 vCPUs (AMD EPYC, Intel Xeon).", "r²SCAN+rVV10 single point of a slab in our DFT code, 3 runs (108 atoms): 257 to 271 s each on 16 vCPUs (AMD EPYC)."]}